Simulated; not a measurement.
{"formula": "Li6VCl8", "space_group": "Fm-3m", "property": "electric field gradients and quadrupole couplings", "method": {"name": "r²SCAN+U (U = 1 eV on V)", "program": "dft", "known_error": "In our tests on 74 crystals, none a known magnet or with a U, 83 quadrupole couplings lay typically 10% from the measured ones, but small ones can be far off, and in four salts with nearly degenerate d orbitals Fe's Mössbauer splittings were mostly 1.6 to 3 times too large."}, "notes": ["The gradients are for atoms at rest. Vzz is the tensor's principal value of largest size. A coupling is the size of eQVzz/h, for the isotope's tabulated quadrupole moment Q (Stone, IAEA, INDC(NDS)-0833, 2021). A site's number counts its element's sites in the structure's order.", "The gradients are those of the magnetic state, whose order, uneven filling of the orbitals or slight distortion can give a site a gradient or an asymmetry that the structure's symmetry forbids. Where it makes a site's atoms differ, the largest is given. An NQR line leaves out the hyperfine field of that order, which would split it.", "The remaining notes are on the crystal's structure and ground state.", "In our tests on five chlorides and bromides, the gap in r²SCAN with a U was up to 1.5 eV too narrow.", "r²SCAN+U can choose the wrong magnetic order, or give one to a crystal that really has none."], "values": {"sites": {"Li": {"Vzz_1e21_V_per_m2": 0.007, "asymmetry": 0.34, "isotope": "7Li", "quadrupole_coupling_size_MHz": 0.0064, "highest_NQR_line_MHz": 0.0033}, "V": {"Vzz_1e21_V_per_m2": 0.0}, "Cl1": {"Vzz_1e21_V_per_m2": 0.0}, "Cl2": {"Vzz_1e21_V_per_m2": 1.93, "asymmetry": 0.0, "Vzz_axis": "along ⟨100⟩ (towards a neighbouring V)", "isotope": "35Cl", "quadrupole_coupling_size_MHz": 3.81, "highest_NQR_line_MHz": 1.9}}}, "structure": {"cell": {"a": 10.26}, "sites": [["Li", "24d", 0, 0.25, 0.25], ["V", "4a", 0, 0, 0], ["Cl", "8c", 0.25, 0.25, 0.25], ["Cl", "24e", 0.2429, 0, 0]], "relaxed_in": "r²SCAN+U (U = 1 eV on V)", "starting_structure": "a measured one from the Crystallography Open Database"}, "ground_state": {"method": "r²SCAN+U", "program": "dft", "energy_above_hull_meV_per_atom": 0, "magnetic_order": "antiferromagnetic"}, "notes_on_the_results": {"notes": ["By Löwdin's projections, Cl2's p orbital along the axis of Vzz holds 1.85 electrons, and the two across it 1.92 each on average. These counts move charge from anions to cations, so they compare only between sites with like neighbours, and to about 0.03 electron. In our tests an imbalance of under 0.2 electron followed the gradient poorly.", "The remaining notes are on the crystal's structure and ground state.", "The spins lie 7.3 Å or more apart and hardly couple, so they would be paramagnetic at all but the lowest temperatures."]}, "run_times": {"this_property": ["r²SCAN+U single point with electric field gradients (30 atoms, 108 k-points, spin-polarised): 24 s on 16 vCPUs (AMD EPYC).", "r²SCAN+U single point (30 atoms, 108 k-points, spin-polarised): 42 s on 16 vCPUs (AMD EPYC).", "Together these used 18 vCPU-minutes."]}}